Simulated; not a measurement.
{"formula": "CrBr3", "space_group": "R-3", "property": "the electronic and static permittivities, Born charges and optical vibrations at Γ", "method": {"name": "the dielectric response, starting from the crystal as relaxed in LDA", "program": "our DFT code", "run_in": "LDA", "as_run": ["Our DFT code calculated the response to a field and the vibrations at Γ by perturbation theory in LDA, for the relaxed crystal, in its magnetic order."], "by_quantity": ["birefringence: LDA, of the electrons alone, at long wavelengths; in size", "refractive index: LDA, of the electrons alone, at long wavelengths"], "in_general": "Perturbation theory gives the electronic permittivity and, except in most magnets, the Born charges. Where it can't take the ground state's functional, another stands in. Harmonic vibrations give the ions' part. Against measurements, r²SCAN's electronic permittivity was typically 5% off (HSE06's 2%), at worst 31% high or 66% low, and the top frequency 3%. Across 120 crystals, r²SCAN's static permittivity was typically 4% off below 20, and 21% above. Our DFT code gives the electrons' response and force constants. A repeat uses VASP. Our own scripts take slopes where runs give only forces or Berry phases, impose symmetry and sum rules, find the modes, and apply Gonze and Lee's formulas.", "caveats": ["In our tests r²SCAN's ε∞ was 7% above measurement in GaAs, but 29% in Cu₂O, whose band edge has d states.", "It is sometimes given in P3, a subgroup of this structure's R-3."]}, "notes": ["Our DFT code calculated the response to a field and the vibrations at Γ by perturbation theory in LDA, for the relaxed crystal, in its magnetic order."], "caution": "Some of these results are doubtful; see the notes after them.", "structure": {"cell": {"a": 6.181, "c": 17.649}, "sites": [["Cr", "6c", 0, 0, 0.1663], ["Br", "18f", -0.0177, 0.3168, 0.0872]], "relaxed_in": "LDA", "starting_structure": "a measured one from the Crystallography Open Database"}, "values": {"electronic_permittivity": 6.47, "static_permittivity": 7.6, "refractive_index": 2.544, "birefringence": 0.317, "lowest_optical_vibration_at_Γ_in_cm⁻¹": 73, "highest_vibration_at_Γ_without_the_longitudinal_shift_in_cm⁻¹": 305, "highest_vibration_at_Γ_with_the_longitudinal_shift_in_cm⁻¹": 311}, "notes_on_the_results": {"notes": ["Electronic permittivity ε∞, with the ions held: 7.00 in the plane of a and b and 5.42 along c, with a mean of 6.47. Well below the gap and above the vibrations, the mean gives a refractive index of 2.544, and the birefringence is 0.317, with the lower index for a field along c. In LDA, whose gaps are usually too narrow, the least direct gap is only 1.28 eV, so the index and the figures that follow from it may be too large. In our tests r²SCAN's ε∞ was 7% above measurement in GaAs, but 29% in Cu₂O, whose band edge has d states.", "Born charges in e, as means over directions: Cr +2.35 (principal values +1.27, +2.89 and +2.89), Br −0.78 (principal values −1.55, −0.74 and −0.06).", "Static permittivity, with the ions free and the cell held: 8.63 in the plane of a and b and 5.68 along c, with a mean of 7.64. Of the 1.17 that the ions add to the mean, 1.02 comes from the vibration at 261 cm⁻¹ (kinetic energy 78% Cr and 22% Br). The polar vibrations' mean frequency, weighted by what each adds and taken over inverse squares, is 251 cm⁻¹. That leaves out those under 159 cm⁻¹, which together add only 0.01.", "Optical vibrations at Γ, without the longitudinal shift, in cm⁻¹: 73 (×2), 82*, 104, 112* (×2), 118, 140 (×2), 152 (×2), 159* (×2), 184*, 185, 246, 261* (×2), 284 (×2), 305*. Those marked * are infrared-active. The lowest one's kinetic energy is 100% Br, and the highest one's 79% Cr and 21% Br. With the field that a long polar wave brings, the highest frequency in any direction is 311 cm⁻¹."], "on_the_method": {"caveats": ["In LDA, whose gaps are usually too narrow, the least direct gap is only 1.28 eV, so the index and the figures that follow from it may be too large."]}}, "run_times": {"this_calculation": ["Our DFT code, LDA DFPT Γ-point phonons, permittivity and Born charges with their ground state (8 atoms, 5×5×5 k-mesh, 6×6×6 k-mesh for the field's response in a reduced basis, 8×8×8 k-mesh for the sum of the electric susceptibility, spin-polarised): 78 s on 16 vCPUs (AMD EPYC)."]}}